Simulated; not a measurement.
{"property": "XPS core-level shifts at a defect", "host": "bixbyite In₂O₃", "formula": "In2O3", "space_group": "Ia-3", "defect": "Mg on a site of In next to a vacancy of O", "symbol": "Mg_In–v_O(+1)", "charge": 1, "series": ["Core-level shifts of Mg in bixbyite In₂O₃", "Core-level shifts of the host's atoms around a guest on a site of In next to a vacancy of O in bixbyite In₂O₃"], "method": "Every value is calculated by DFT, and not measured, in the plane-wave PAW program VASP 6.6.1. The cell has 160 sites, on a lattice from r²SCAN in our DFT code, with one mean-value k-point, a cutoff of 410 eV and the PAW files In_d, Mg_GW and O. The start is the lowest state of this charge in an earlier search of many sites, shapes and spins, in r²SCAN and HSE06. Its relaxation is in the meta-GGA r²SCAN, as a closed shell. That state's bonds, charges and core levels are used to choose at most three atoms, within 5.5 Å of the defect. On that structure, r²SCAN, the screened hybrid HSE06 and the GGA PBEsol give each one's binding energy as the difference of two total energies (ΔSCF), without and with a whole core hole. Its electron leaves the cell, the valence electrons relax, and the atoms and the other core electrons are held. The hole has no spin, and there is no spin–orbit coupling. Such an energy holds a constant of the PAW file, so only its shift is given, from a reference in the same supercell. Our own code aligns each cell with the perfect one by its far atoms' core levels, and takes out the potential of a charged defect's images, as Kumagai and Oba's point charges (Phys. Rev. B 89, 195205) in the crystal's calculated static permittivity. Bader charges are from critic2, with the smooth valence density summed in the whole density's basins, so they can differ from all-electron ones. The warm-ups start from neutral atoms' density, which in a charged cell draws a harmless warning from VASP's mixer (BRMIX).", "definitions": "A positive shift is to a higher binding energy. It's that between two peaks of one sample, with one Fermi level, in the limit of few defects. A defect that moves the Fermi level also moves all the peaks together, which isn't counted. A charged defect's own potential is counted, with no screening by free carriers or by a nearby defect of the other sign. The initial-state part is from the Kohn–Sham core level in the ground state, and the screening part is the rest, which is negative where the electrons screen the hole better than at the reference. The final state is the one that an SCF with a closed shell reached, and there are no satellites, widths or intensities. Few atoms lie beside a dilute defect, so a shift doesn't show that its peak could be seen. A small v is a vacancy.", "lab_check": "This method missed its lab check, whose mark was a mean miss of 25%. On 36 shifts of a host's atom with one or two known bonds changed, r²SCAN's mean miss was 0.63 eV, or 56% of the measured shifts' mean size (59% in HSE06 and 52% in PBEsol). Of the 34 that were measured at 0.3 eV or more, it gave 33 the right sign and 1 almost no shift, but it gave the smaller shift of Si–H in silicon the wrong sign. All are lines of O, C, Si, Ge or As, so no metal's line was checked, and none was measured at a lone defect in a bulk crystal. They are of the same bond at a surface, at an interface or in a film, where its strain, screening and charge differ. Our shift was too large in 13 of the 14 where our defect was charged (mostly O–H), and too small in 15 of the 22 where it was neutral. On 6 shifts between two forms of a guest, mostly in heavily doped or implanted samples, r²SCAN's mean miss was 2.55 eV (89%), with every sign right. Most of that miss is from two shifts in SiO₂ between forms of opposite charge, which it made about 2.5 times too large.", "known_error": "In our tests in r²SCAN, a cell about twice as large moved 35 shifts at 16 charged defects by a mean 0.02 eV (1.5% of their mean size) and at most 0.08, and 12 shifts at 6 neutral ones by a mean 0.04 eV (6%) and at most 0.15, at a deep defect in silicon. A cutoff of 600 eV with harder PAW files for the light elements moved 20 shifts by a mean 0.01 eV (0.7%). Like atoms' core levels in the perfect cells differ by up to 0.04 eV, and mostly by under 0.01, so a shift of under 0.1 eV means little. Searching 61 defects again, with three times the random moves, found a lower state at 7 of their 183 stable charges (4%).", "notes": ["In our test on one pair of gas molecules, the frozen core of this PAW file for Mg made the Mg 2p shift 13% larger than all-electron ΔSCF's in PySCF."], "lines": [{"line": "Mg 2p", "atom": "Mg1", "which": "the defect's own Mg", "neighbours_in_r²SCAN": "5 O at 2.01 to 2.13 Å", "Bader_charge_in_r²SCAN_e": 1.68, "against": "the line of Mg_In(-1) in the same crystal", "shift_eV": {"r²SCAN": 0.79, "HSE06": 0.81, "PBEsol": 0.76}, "agreement_between_methods": "The three methods agree on the sign. They span 0.05 eV, or 6% of their mean size.", "parts_in_r²SCAN_eV": {"initial_state": 0.83, "screening": -0.04}, "alignment_and_images_included_in_r²SCAN_eV": 0.55, "reference_sites_in_r²SCAN": [{"neighbours": "6 O at 2.15 Å", "Bader_charge_e": 1.7}]}, {"line": "O 1s", "atom": "O4", "which": "the O whose bonds the defect changes most, or one of several such, which is on or near a site of its own, 2.1 Å from the nearest part of the defect", "neighbours_in_r²SCAN": "1 Mg at 2.10 Å and 3 In at 2.11 to 2.27 Å", "Bader_charge_in_r²SCAN_e": -1.34, "against": "the line of O in the perfect crystal", "shift_eV": {"r²SCAN": 0.38, "HSE06": 0.38, "PBEsol": 0.34}, "agreement_between_methods": "The three methods agree on the sign. They span 0.04 eV, or 11% of their mean size.", "parts_in_r²SCAN_eV": {"initial_state": 0.35, "screening": 0.03}, "alignment_and_images_included_in_r²SCAN_eV": 0.17, "reference_sites_in_r²SCAN": [{"neighbours": "4 In at 2.13 to 2.23 Å", "Bader_charge_e": -1.29}]}, {"line": "In 3d", "atom": "In8", "which": "the In whose bonds the defect changes most, or one of several such, which is on or near a site of its own, 2.4 Å from the nearest part of the defect", "neighbours_in_r²SCAN": "5 O at 2.09 to 2.15 Å", "Bader_charge_in_r²SCAN_e": 1.86, "against": "the line of In on the same kind of site in the perfect crystal", "shift_eV": {"r²SCAN": 0.82, "HSE06": 0.88, "PBEsol": 0.79}, "shift_from_the_mean_line_of_all_its_sites_eV": {"r²SCAN": 0.78, "HSE06": 0.83, "PBEsol": 0.75}, "agreement_between_methods": "The three methods agree on the sign. They span 0.09 eV, or 11% of their mean size.", "parts_in_r²SCAN_eV": {"initial_state": 0.88, "screening": -0.06}, "alignment_and_images_included_in_r²SCAN_eV": 0.16, "reference_sites_in_r²SCAN": [{"is_this_atom's": true, "share": 0.25, "neighbours": "6 O at 2.18 Å", "Bader_charge_e": 1.94, "shift_from_the_mean_eV": -0.04}, {"share": 0.75, "neighbours": "6 O at 2.13 to 2.23 Å", "Bader_charge_e": 1.93, "shift_from_the_mean_eV": 0.01}]}], "structure_in_r²SCAN": {"shape": "One Mg lies on a 6-fold site of In, with 5 O at 2.01 to 2.13 Å. A 4-fold site of O is empty, 2.41 Å from the Mg. The site of In that holds Mg is of kind 2 of 2, which has 6 O at 2.13 to 2.23 Å in the perfect crystal.", "largest_force_eV_per_Å": 0.03, "triplet_above_the_closed_shell_at_this_structure_and_k_point_eV": 2.2, "nearest_and_most_shifted_atoms": {"columns": "atom, x, y and z (Å from the defect's middle), Bader charge (e), and initial-state shift (eV; In 3d, Mg 2p and O 1s) from its own site in the perfect crystal, or for one of the defect's own atoms from its reference", "rows": ["Mg1 -0.875 0.541 -0.627 +1.68 +0.83", "O2 -1.934 1.865 -1.715 -1.34 -0.15", "O3 0.835 1.267 -1.456 -1.37 -0.03", "O4 -1.617 -0.936 0.661 -1.34 +0.35", "O5 -1.442 -0.889 -2.065 -1.33 -0.15", "O6 -1.404 1.759 1.034 -1.33 -0.08", "In7 -0.387 -1.838 2.126 +1.86 +0.61", "In8 2.348 0.471 2.200 +1.86 +0.88", "In9 2.377 -2.300 -0.243 +1.86 +0.77", "O10 0.847 -3.145 1.024 -1.27 +0.82", "O11 3.474 -0.951 1.071 -1.27 +0.89", "O12 1.237 -0.992 3.274 -1.27 +0.79", "In13 -2.864 0.417 -3.030 +1.94 +0.06", "In14 -2.846 2.958 -0.146 +1.93 +0.11", "In15 -0.341 2.583 -2.986 +1.92 +0.20", "In16 -2.797 -2.078 -0.820 +1.92 +0.27", "O17 3.191 -1.019 -1.673 -1.27 +0.50", "O18 3.608 -3.753 0.663 -1.28 +0.55"]}, "references": {"Mg_In(-1)": "One Mg lies on a 6-fold site of In, with 6 O at 2.15 Å. The site of In that holds Mg is of kind 1 of 2, which has 6 O at 2.18 Å in the perfect crystal."}, "primitive_cell_Å": ["5.0785 5.0785 5.0785", "5.0785 -5.0785 -5.0785", "-5.0785 5.0785 -5.0785"], "supercell_matrix": [[-1, 1, 0], [-1, -1, -2], [-1, -2, -1]], "nearest_image_Å": 14.4}, "run_times": ["r²SCAN relaxation in VASP, with core levels and a triplet's single point, 2 runs (159 to 160 atoms): 756 to 1,179 s each on 16 vCPUs (AMD EPYC, Intel Xeon).", "r²SCAN relaxation of the perfect cell in VASP, with core levels and Bader charges (160 atoms): 545 s on 16 vCPUs (AMD EPYC).", "r²SCAN single point in VASP, and its Bader charges in critic2, 3 runs (159 to 160 atoms): 471 to 965 s each on 16 vCPUs (AMD EPYC, Intel Xeon).", "r²SCAN single points without a core hole and with each, in VASP, from a semilocal warm-up, 4 runs (159 to 160 atoms): 645 to 3,068 s each on 16 vCPUs (AMD EPYC, Intel Xeon).", "HSE06 single point without a core hole, in VASP, from a semilocal warm-up, 3 runs (159 to 160 atoms): 1,614 to 2,269 s each on 16 vCPUs (AMD EPYC, Intel Xeon).", "HSE06 single point with a core hole, in VASP, from a semilocal warm-up, 7 runs (159 to 160 atoms): 1,408 to 3,300 s each on 16 vCPUs (AMD EPYC, Intel Xeon).", "PBEsol single points without a core hole and with each, in VASP, from a semilocal warm-up, 4 runs (159 to 160 atoms): 446 to 1,571 s each on 16 vCPUs (AMD EPYC).", "PBEsol single point without a core hole, in VASP, from a semilocal warm-up (160 atoms): 215 s on 16 vCPUs (AMD EPYC)."]}